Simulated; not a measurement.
{"formula": "Ho2Zn(SO4)2(TeO3)2", "space_group": "P-1", "property": "Bader charges", "method": {"name": "r²SCAN, with Bader's analysis of the density", "program": "our DFT code", "known_error": "In our tests on ten compounds of lanthanides with 4f in the core, our DFT code's charge on the lanthanide was 0.03 to 0.08 e higher than VASP's, and no other element's differed by more."}, "notes": ["Sites are numbered by element in the order of the structure's list, and are given only where an element's atoms differ by 0.05 e or more.", "A Bader charge is not an oxidation state: in a salt it's usually smaller, and in an alloy it also counts how the atoms share the space.", "Our own script averages the atoms' charges, and gives any maximum of the density on a bond between two like atoms of a non-metal or metalloid to those atoms.", "The values leave out spin–orbit coupling.", "The remaining notes are on the crystal's structure and ground state.", "Ho is calculated as trivalent, with its 4f electrons held in the core, so their moment and levels are left out. Its PAW file is pslibrary's, regenerated with an added f projector that was set by agreement with VASP.", "The gap in r²SCAN is usually too narrow, but the 4f levels that are left out, above all Pr's and Tb's, can really lie inside a wide gap, and make the real one narrower still.", "The ground state's values with spin–orbit coupling are our DFT code's without it, plus the changes that VASP finds in r²SCAN, since our DFT code can't add it with our PAW files that hold 4f electrons in the core."], "values": {"mean_charges_e": {"Ho": 2.32, "Zn": 1.41, "Te": 2.41, "S": 4.1, "O": -1.36}, "charges_of_unlike_sites_e": {"O1": -1.42, "O2": -1.42, "O3": -1.44, "O4": -1.28, "O5": -1.26, "O6": -1.27, "O7": -1.44}, "mean_basin_volumes_Å3": {"Ho": 12.8, "Zn": 8.4, "Te": 18.9, "S": 3.5, "O": 14.5}}, "structure": {"cell": {"a": 5.232, "b": 7.776, "c": 8.055, "alpha": 64.27, "beta": 73.24, "gamma": 85.44}, "sites": [["Ho", "2i", 0.0775, 0.2518, 0.5177], ["Zn", "1a", 0, 0, 0], ["Te", "2i", 0.4847, 0.7255, 0.1625], ["S", "2i", 0.2408, 0.7538, 0.7483], ["O", "2i", 0.1092, 0.5913, 0.751], ["O", "2i", 0.1336, 0.77, 0.9304], ["O", "2i", 0.1785, 0.9249, 0.5865], ["O", "2i", 0.2479, 0.5593, 0.3958], ["O", "2i", 0.2487, 0.923, 0.1686], ["O", "2i", 0.2783, 0.1943, 0.7459], ["O", "2i", 0.4686, 0.2672, 0.2871]], "relaxed_in": "r²SCAN", "starting_structure": "a calculated one from the Materials Project"}, "ground_state": {"method": "r²SCAN", "program": "our DFT code", "energy_above_hull_meV_per_atom": 0, "magnetic_order_without_4f_moments": "none"}, "run_times": {"this_property": ["Our DFT code, r²SCAN single point with Bader charges (21 atoms, 160 k-points): 26 s on 16 vCPUs (AMD EPYC)."]}}